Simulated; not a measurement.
{"material": "amorphous B₅₀Si₅₀ oxynitride with 15% N", "nominal_atomic_percent": {"B": 19.03, "N": 9.29, "O": 52.65, "Si": 19.03}, "how_its_cells_were_made": "The learned potential PET-MAD-S 1.6 cooled 6 melts of about 100 atoms (starting temperature 3800 to 4500 K) at 100 to 120 K/ps, with its pressure corrected to DFT's, to 45% of their starting temperature, and then to 300 K in a few ps. VASP, in r²SCAN+rVV10 without spin, then relaxed each glass's atoms and volume at 0 K. Springs kept the hot anions from pairing. So fast a quench leaves more disorder than a real glass has, and the composition may really crystallise or unmix.", "caution": "Some of these results are doubtful; see the notes after them.", "cell": "Number 4 of 6. One cell's values scatter about the glass's.", "atoms_in_the_cell": {"B": 19, "N": 9, "O": 53, "Si": 19}, "structure": {"method": "A learned potential's quench, last relaxed in r²SCAN+rVV10 by our DFT code.", "cubic_cell_side_angstrom": 10.736, "positions_angstrom": {"B": [[5.62, 4.2, 10.63], [6.2, 0.67, 1.96], [8.6, 6.98, 5.04], [6.27, 3.01, 2.03], [2.67, 7.18, 1.28], [1.1, 7.93, 8.45], [9.54, 10.6, 4.85], [5.9, 5.13, 3.21], [1.95, 9.3, 2.47], [7.31, 6.95, 7.2], [7.54, 7.83, 10.13], [5.09, 3.26, 8.49], [2.32, 1.26, 6.52], [8.59, 1.52, 8.49], [8.46, 9.96, 9.13], [1.25, 5.07, 1.44], [10.39, 6.03, 3.49], [8.64, 6.0, 8.9], [2.0, 9.99, 9.75]], "N": [[8.55, 0.01, 3.79], [1.18, 4.09, 8.32], [3.91, 2.59, 9.01], [9.73, 6.44, 4.54], [2.11, 1.26, 7.92], [4.93, 0.43, 7.37], [6.91, 1.81, 2.48], [9.77, 5.22, 8.64], [3.19, 9.83, 3.0]], "O": [[7.37, 7.3, 4.59], [2.43, 5.87, 1.33], [5.74, 3.82, 2.97], [2.8, 4.63, 4.47], [10.69, 1.57, 1.35], [6.83, 10.25, 1.72], [0.82, 10.08, 2.56], [1.33, 6.8, 9.17], [1.83, 8.09, 1.88], [3.81, 8.66, 7.16], [0.7, 2.93, 4.07], [7.66, 9.17, 9.88], [10.18, 0.96, 5.4], [3.8, 7.64, 0.61], [9.52, 2.5, 8.54], [9.4, 10.07, 1.17], [3.9, 6.1, 6.46], [3.31, 2.01, 3.66], [8.54, 7.41, 6.52], [0.29, 7.88, 7.32], [8.71, 2.74, 4.25], [6.36, 7.41, 10.63], [1.69, 9.09, 8.78], [8.61, 6.98, 9.87], [5.82, 4.08, 9.27], [5.24, 5.65, 4.28], [4.89, 9.56, 5.01], [5.51, 8.18, 2.93], [2.31, 2.49, 5.93], [1.02, 10.25, 10.65], [8.62, 0.54, 9.45], [2.44, 1.22, 1.45], [7.51, 5.96, 8.08], [1.49, 2.45, 10.22], [6.78, 5.89, 2.49], [4.97, 5.28, 0.37], [0.34, 5.61, 2.53], [9.81, 9.38, 5.43], [0.49, 5.06, 0.22], [4.86, 0.78, 1.81], [9.05, 9.5, 7.99], [3.36, 7.39, 4.24], [10.12, 3.55, 6.25], [6.56, 1.41, 5.22], [2.74, 0.08, 5.89], [8.14, 8.22, 2.36], [4.46, 6.78, 8.92], [6.16, 3.22, 0.68], [3.29, 10.54, 9.73], [7.62, 1.42, 7.53], [5.59, 3.0, 7.22], [6.13, 7.52, 6.95], [1.65, 3.73, 1.82]], "Si": [[4.88, 6.79, 10.49], [0.14, 10.7, 1.21], [0.6, 5.36, 9.4], [9.71, 8.62, 6.84], [4.24, 8.72, 3.76], [4.1, 10.03, 6.34], [8.29, 9.84, 2.3], [3.46, 0.78, 2.59], [4.56, 7.24, 7.39], [10.26, 3.77, 7.84], [7.65, 1.52, 3.97], [3.7, 0.9, 8.58], [10.14, 2.56, 4.98], [3.75, 5.9, 4.84], [2.3, 3.07, 4.41], [2.15, 2.77, 8.81], [6.92, 7.42, 3.04], [6.18, 1.55, 6.8], [1.36, 2.36, 1.06]]}}, "density": {"method": "The volume that VASP's r²SCAN+rVV10 gave after the learned potential's quench.", "known_error": "It was 4% from the measured density (root mean square) in 45 oxide glasses and dense films.", "g_per_cm3": 2.3}, "thermal_conductivity": {"method": "Calculated by the harmonic theory of Allen and Feldman, in r²SCAN+rVV10 without spin, by our plane-wave PAW DFT code. That relaxed the cell's atoms again at its volume, to 0.003 eV/Å, and found its force constants by perturbation theory, at 500 eV and Γ. They were interpolated to 4×4×4 wavevectors, with the long-ranged forces of the Born charges. A mode's diffusivity sums its couplings to the others by the heat flux, and we gave that sum's delta function a Gaussian's standard deviation of 1.8 meV, which is four spacings of the lower half of the modes. The modes have Bose–Einstein statistics, and the structure is frozen at every temperature. Anharmonicity, the long free paths of sound waves, any electrons' heat and a film's interfaces are left out.", "known_error": "It usually reads low, and it failed its check on films. For about 55 bulk oxide glasses at room temperature, it gave a median 0.8 of the measured value, and 0.65 to 1.1 for eight in ten. About a quarter of those were measured as diffusivities, which we multiplied by our own heat capacities. For 19 oxide and nitride films the median was 0.8 too, but that range was 0.5 to 1.6, and it predicted the changes between one laboratory's films no better than assuming none. In–Zn and In–Ga–Zn oxides read 0.45 to 0.75, and no oxide of Hf or Zr could be checked. Other temperatures are nearly unchecked, and the cold values can be much lower still, as Si₃N₄'s was at 100 K.", "at_300_k_w_per_m_k": 0.851, "along_x_y_and_z_at_300_k_w_per_m_k": [0.807, 0.995, 0.75], "by_temperature_w_per_m_k": {"100 K": 0.395, "150 K": 0.558, "200 K": 0.682, "250 K": 0.776, "300 K": 0.851, "400 K": 0.958, "500 K": 1.03, "600 K": 1.08}}, "dielectric_response": {"method": "Perturbation theory in r²SCAN+rVV10 by our DFT code, on a shifted 2×2×2 mesh, with the ions' part from the harmonic modes at Γ. One soft mode can dominate that part in a cell.", "known_error": "These weren't themselves checked against measurements. In 356 oxide cells both constants were a median 2% above those of a method in VASP, whose static constant erred by about 25% against measured oxides. That one was 1.6 to 1.8 times too high for five of nine films with much La or Zr, and only 0.4 to 0.6 of the four highest measured constants, those of Nb₂O₅, SrTa₂O₆, LaLuO₃ and a bismuth borate.", "electronic_dielectric_constant": 2.47, "static_dielectric_constant": 4.37, "mean_born_charges_e": {"B": 2.29, "N": -1.94, "O": -1.66, "Si": 3.26}}, "notes_on_the_results": {"caution": ["In this cell, as last relaxed in r²SCAN+rVV10 by our DFT code, boron has only two neighbours within 2 Å at 1 of 19 sites. The learned potential's fast quench often leaves such atoms, which a real glass needn't have. In r²SCAN+rVV10, cells with them typically have a harmonic mode at 1,800 to 2,100 cm⁻¹, which cells without them lack."]}, "run_times": ["r²SCAN+rVV10 relaxation, perturbation theory with a field and Allen–Feldman sums in our DFT code (100 atoms): 347 s on 16 vCPUs (AMD EPYC)."]}